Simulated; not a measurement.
{"material": "amorphous Al₀.₇Mg₀.₃O₁.₃₅ on GaAs", "family": "amorphous insulators on silicon, germanium and other cubic channels", "design": {"channel": "GaAs", "host": "Al", "guest": "Mg", "share": 0.3, "nitrogen": 0}, "what": "one periodic stack of amorphous Al₀.₇Mg₀.₃O₁.₃₅ and GaAs(001), with two interfaces", "formula": "Al46Ga48Mg20As40O101", "method": "A stack is periodic, with two abrupt interfaces on GaAs(001), and has no native oxide, interlayer, hydrogen or fixed charge. Both of the channel's faces end in Ga. The insulator has just enough extra anions to take the electrons of the faces' cut bonds. The insulator was melted and quenched between the faces by the learned potential PET-MAD, with every mass set to 25 u, under restraints that keep the channel whole, its back bonds free of anions, the anions apart and the film unpolarised. Then r²SCAN relaxed it for up to about eight steps at one k-point, with the channel's inner planes held, and lined up the two sides by the potentials at their atoms. The insulator's edges are medians over 6 cells of the glass alone, which PET-MAD quenched and r²SCAN relaxed. They are from PBE0 with 1/ε∞ of exact exchange, in one snapshot of PET-MAD's zero-point and 300 K vibrations. The channel's edges are HSE06's at r²SCAN's lattice, with the valence edge raised as spin–orbit coupling raises r²SCAN's. The code is our DFT code, but for the channel's lattice and spin–orbit shift and the glass's ε∞, which are VASP's.", "check_against_measurements": {"summary": "This method failed its check, against internal photoemission from one group on 12 channels and photoemission from seven groups on silicon. Between channels, a change in the insulator's conduction edge over the channel's valence edge was 0.68 eV off (root mean square), where 0.5 was allowed and predicting no change gives 0.70. A change of insulator was 0.69 eV off for electrons, against 0.64, and 0.87 for holes, against 0.92. Without silica, both were about twice as far off as predicting no change. Against internal photoemission, the conduction edges of insulators other than silica lay 0.5 eV too low on silicon, on average, and 0.5 eV too high on germanium. Barriers for holes were 0.7 eV too high on average, and Al₂O₃'s and HfO₂'s on silicon 0.9 to 2.3 eV too high. Nine of the alloy channels weren't compared, SiGe among them. The channel's gap, which the barrier for electrons subtracts, is unchecked, as are the density, the permittivity and the bonds.", "properties": {}}, "caveats": ["The potential feels no long-range field, and it sets where the ions near the interface end up, and so the interface's dipole. Melting eight pairs again in r²SCAN moved their mean barriers by up to 0.7 eV, and the standard errors leave that out.", "A stack has a gap if r²SCAN gives it over 0.3 eV at its one k-point. The others are averaged in, and the mean is unsound if they are the majority.", "By our own rule, a cell is partly crystallised if its cations' strongest Bragg peak is over half a perfect crystal's. Glassy ones have 0.15 to 0.4 of it, and some lie between.", "The hybrid's gaps of these glasses can miss those of real films by about 2 eV either way. Silica's is 9.9 eV against a measured 8.9 (Afanas'ev and Stesmans, 2000)."], "against_photoemission": "This very pair wasn't compared. In the check's Al₂O₃ on GaAs, the insulator's conduction edge over the channel's valence edge is 0.12 eV below one group's measured value, and the barrier for holes is 1.19 eV above what follows from that group's gap of the insulator. This design may miss by another amount.", "this_stack": {"electron_barrier_ev": 1.619, "hole_barrier_ev": 4.105, "r2scan_gap_at_one_k_point_ev": 1.781}, "mean_of_all_stacks": {"electron_barrier_ev": 2.121, "hole_barrier_ev": 3.603, "percent_with_a_gap": 100.0}, "partly_crystallised": false, "strongest_bragg_peak_of_the_cations": 0.185, "mean_atom_of_the_channel_faces": {"bonds_to_insulator_anions": 1.938, "bonds_to_insulator_cations": 0.25, "bonds_along_the_face": 0.0, "share_with_under_four_bonds": 0.062}, "largest_force_left_ev_angstrom": 0.076, "quench_ps": 13.8, "structure_from_learned_potential": {"lattice_angstrom": [[11.336, 0.0, 0.0], [0.0, 11.336, 0.0], [0.0, 0.0, 31.726]], "sites_fractional": [["Ga", 0.0379, 0.0348, 0.447], ["Ga", 0.2383, 0.2572, 0.4417], ["Ga", 0.9724, 0.4678, 0.445], ["Ga", 0.2502, 0.7549, 0.4384], ["Ga", 0.459, 0.9798, 0.4557], ["Ga", 0.7584, 0.2652, 0.4474], ["Ga", 0.54, 0.536, 0.4471], ["Ga", 0.7684, 0.7491, 0.4555], ["As", 0.1141, 0.3759, 0.398], ["As", 0.3748, 0.1251, 0.4044], ["As", 0.1219, 0.8827, 0.3984], ["As", 0.382, 0.6226, 0.4027], ["As", 0.6285, 0.3814, 0.4028], ["As", 0.8789, 0.1276, 0.405], ["As", 0.6286, 0.8831, 0.4131], ["As", 0.8778, 0.6275, 0.4037], ["Ga", 0.9951, 0.2463, 0.3558], ["Ga", 0.2547, 0.0035, 0.3564], ["Ga", 0.9989, 0.7504, 0.3567], ["Ga", 0.2515, 0.5012, 0.3577], ["Ga", 0.5005, 0.251, 0.359], ["Ga", 0.7481, 0.9999, 0.3614], ["Ga", 0.5073, 0.7571, 0.3608], ["Ga", 0.7518, 0.5031, 0.3573], ["As", 0.125, 0.125, 0.3127], ["As", 0.375, 0.375, 0.3127], ["As", 0.125, 0.625, 0.3127], ["As", 0.375, 0.875, 0.3127], ["As", 0.625, 0.125, 0.3127], ["As", 0.875, 0.375, 0.3127], ["As", 0.625, 0.625, 0.3127], ["As", 0.875, 0.875, 0.3127], ["Ga", 0.0, 0.0, 0.268], ["Ga", 0.25, 0.25, 0.268], ["Ga", 0.0, 0.5, 0.268], ["Ga", 0.25, 0.75, 0.268], ["Ga", 0.5, 0.0, 0.268], ["Ga", 0.75, 0.25, 0.268], ["Ga", 0.5, 0.5, 0.268], ["Ga", 0.75, 0.75, 0.268], ["As", 0.125, 0.375, 0.2233], ["As", 0.375, 0.125, 0.2233], ["As", 0.125, 0.875, 0.2233], ["As", 0.375, 0.625, 0.2233], ["As", 0.625, 0.375, 0.2233], ["As", 0.875, 0.125, 0.2233], ["As", 0.625, 0.875, 0.2233], ["As", 0.875, 0.625, 0.2233], ["Ga", 0.0, 0.25, 0.1787], ["Ga", 0.25, 0.0, 0.1787], ["Ga", 0.0, 0.75, 0.1787], ["Ga", 0.25, 0.5, 0.1787], ["Ga", 0.5, 0.25, 0.1787], ["Ga", 0.75, 0.0, 0.1787], ["Ga", 0.5, 0.75, 0.1787], ["Ga", 0.75, 0.5, 0.1787], ["As", 0.125, 0.125, 0.134], ["As", 0.375, 0.375, 0.134], ["As", 0.125, 0.625, 0.134], ["As", 0.375, 0.875, 0.134], ["As", 0.625, 0.125, 0.134], ["As", 0.875, 0.375, 0.134], ["As", 0.625, 0.625, 0.134], ["As", 0.875, 0.875, 0.134], ["Ga", 0.9992, 0.9989, 0.0869], ["Ga", 0.2498, 0.2535, 0.0879], ["Ga", 0.9949, 0.5059, 0.0887], ["Ga", 0.248, 0.7509, 0.0884], ["Ga", 0.4997, 0.0019, 0.0927], ["Ga", 0.7526, 0.2568, 0.0877], ["Ga", 0.5015, 0.4979, 0.0888], ["Ga", 0.7506, 0.758, 0.0884], ["As", 0.132, 0.3976, 0.0437], ["As", 0.3796, 0.1196, 0.0479], ["As", 0.1347, 0.8805, 0.04], ["As", 0.3724, 0.6204, 0.0454], ["As", 0.6375, 0.3935, 0.0416], ["As", 0.8653, 0.1245, 0.0408], ["As", 0.6274, 0.8945, 0.0462], ["As", 0.8822, 0.6427, 0.0418], ["Ga", 0.03, 0.2345, 0.0145], ["Ga", 0.3006, 0.9705, 0.9993], ["Ga", 0.0388, 0.7366, 0.9942], ["Ga", 0.2479, 0.5214, 0.9908], ["Ga", 0.5113, 0.2444, 0.0085], ["Ga", 0.7115, 0.0342, 0.9911], ["Ga", 0.4927, 0.7641, 0.0104], ["Ga", 0.7194, 0.5711, 0.9976], ["Al", 0.019, 0.2869, 0.6076], ["O", 0.2625, 0.8742, 0.6993], ["Al", 0.0169, 0.6709, 0.5076], ["O", 0.0253, 0.8511, 0.7272], ["Al", 0.1366, 0.4041, 0.6708], ["O", 0.8608, 0.6109, 0.6287], ["O", 0.0612, 0.2676, 0.6672], ["Mg", 0.3776, 0.1262, 0.643], ["Mg", 0.4447, 0.9949, 0.8127], ["O", 0.4198, 0.7186, 0.7027], ["O", 0.3103, 0.3813, 0.4651], ["O", 0.3067, 0.5023, 0.9363], ["Al", 0.9695, 0.9313, 0.8266], ["Al", 0.5657, 0.2263, 0.7911], ["O", 0.7571, 0.3621, 0.8557], ["O", 0.3108, 0.0446, 0.7737], ["O", 0.8156, 0.1214, 0.7268], ["Al", 0.5789, 0.7762, 0.6099], ["Al", 0.7461, 0.5524, 0.5982], ["Al", 0.6083, 0.0511, 0.5982], ["Al", 0.8838, 0.4282, 0.5272], ["O", 0.6253, 0.9681, 0.8139], ["O", 0.9368, 0.1269, 0.5285], ["Al", 0.3234, 0.785, 0.7455], ["Al", 0.6919, 0.4452, 0.8147], ["Al", 0.7794, 0.1146, 0.5256], ["O", 0.5992, 0.9049, 0.5811], ["O", 0.3376, 0.8693, 0.4651], ["Al", 0.8556, 0.6705, 0.9212], ["O", 0.1651, 0.6922, 0.486], ["O", 0.382, 0.0382, 0.8684], ["Al", 0.626, 0.3965, 0.6577], ["Al", 0.3721, 0.9277, 0.9104], ["O", 0.6288, 0.68, 0.7445], ["Al", 0.2864, 0.6062, 0.8211], ["O", 0.3942, 0.8489, 0.9738], ["Mg", 0.0273, 0.5975, 0.6132], ["O", 0.5975, 0.1428, 0.9726], ["Al", 0.7018, 0.9228, 0.6774], ["Mg", 0.8991, 0.9633, 0.7271], ["O", 0.5186, 0.2985, 0.678], ["Al", 0.7879, 0.2125, 0.8495], ["O", 0.2884, 0.522, 0.5456], ["O", 0.2977, 0.7579, 0.8032], ["O", 0.7922, 0.5168, 0.7831], ["O", 0.6507, 0.5656, 0.8506], ["O", 0.5512, 0.1248, 0.7473], ["O", 0.125, 0.9778, 0.8297], ["Mg", 0.3986, 0.3911, 0.8071], ["O", 0.0328, 0.0109, 0.9351], ["Al", 0.1836, 0.8192, 0.8399], ["O", 0.0524, 0.4158, 0.8586], ["Al", 0.1511, 0.1028, 0.9373], ["Al", 0.7776, 0.2711, 0.6065], ["Mg", 0.7134, 0.4387, 0.9068], ["O", 0.7725, 0.9591, 0.9457], ["Al", 0.1928, 0.5308, 0.7379], ["Al", 0.1163, 0.8609, 0.6835], ["O", 0.761, 0.7577, 0.8035], ["O", 0.6262, 0.6496, 0.5855], ["Al", 0.9275, 0.1726, 0.7744], ["O", 0.5047, 0.4926, 0.5021], ["Mg", 0.1444, 0.1357, 0.6975], ["O", 0.8996, 0.7696, 0.4986], ["Mg", 0.9027, 0.7321, 0.6707], ["O", 0.6799, 0.4073, 0.6053], ["O", 0.9011, 0.6242, 0.8693], ["Al", 0.1769, 0.0882, 0.7932], ["O", 0.7856, 0.5343, 0.5441], ["O", 0.2645, 0.8294, 0.8885], ["Mg", 0.2636, 0.667, 0.9157], ["Al", 0.7191, 0.0404, 0.7741], ["O", 0.073, 0.755, 0.6449], ["O", 0.4106, 0.2561, 0.9027], ["O", 0.4, 0.5279, 0.8459], ["Al", 0.3734, 0.139, 0.5439], ["O", 0.9437, 0.1994, 0.8337], ["O", 0.8815, 0.921, 0.8715], ["O", 0.4488, 0.8893, 0.757], ["O", 0.4427, 0.9934, 0.6777], ["O", 0.7771, 0.9639, 0.5165], ["O", 0.4357, 0.2207, 0.8201], ["O", 0.2732, 0.4321, 0.6998], ["O", 0.0678, 0.1131, 0.7535], ["Al", 0.0929, 0.1437, 0.5291], ["Al", 0.9464, 0.0081, 0.628], ["O", 0.0426, 0.5745, 0.7878], ["Mg", 0.4217, 0.908, 0.5662], ["Mg", 0.2454, 0.3674, 0.5825], ["Mg", 0.6095, 0.8322, 0.7736], ["O", 0.998, 0.5184, 0.5021], ["Al", 0.0817, 0.2686, 0.8543], ["O", 0.6013, 0.5377, 0.6724], ["Al", 0.4103, 0.046, 0.7303], ["Mg", 0.9408, 0.4754, 0.7525], ["O", 0.725, 0.7473, 0.8983], ["O", 0.2301, 0.0696, 0.5458], ["O", 0.1706, 0.1983, 0.8943], ["Al", 0.0362, 0.5602, 0.844], ["Mg", 0.1133, 0.8292, 0.5892], ["O", 0.655, 0.0509, 0.6516], ["Al", 0.3644, 0.3158, 0.6834], ["O", 0.4522, 0.086, 0.5905], ["O", 0.1887, 0.6874, 0.7373], ["Mg", 0.5425, 0.134, 0.9119], ["O", 0.4714, 0.6946, 0.9033], ["O", 0.1451, 0.1746, 0.9852], ["O", 0.7082, 0.1549, 0.5764], ["O", 0.5409, 0.9212, 0.9112], ["O", 0.1521, 0.646, 0.9684], ["Al", 0.321, 0.1853, 0.8638], ["O", 0.5714, 0.3821, 0.7888], ["O", 0.6944, 0.1971, 0.4918], ["O", 0.6148, 0.6966, 0.9755], ["O", 0.0575, 0.95, 0.4982], ["O", 0.5468, 0.4517, 0.9156], ["Al", 0.762, 0.6788, 0.849], ["O", 0.8967, 0.6707, 0.7303], ["O", 0.1144, 0.2588, 0.5661], ["O", 0.1021, 0.4417, 0.6182], ["O", 0.0818, 0.0021, 0.6593], ["O", 0.9259, 0.3103, 0.7503], ["O", 0.3033, 0.2889, 0.6337], ["Al", 0.3959, 0.8472, 0.6702], ["Al", 0.4115, 0.3849, 0.9337], ["Mg", 0.6496, 0.1736, 0.6961], ["O", 0.2792, 0.4973, 0.7816], ["O", 0.8949, 0.3493, 0.5775], ["O", 0.9098, 0.1638, 0.6238], ["O", 0.0648, 0.4922, 0.708], ["Al", 0.9204, 0.9236, 0.526], ["Al", 0.2303, 0.6634, 0.5377], ["Mg", 0.6288, 0.5867, 0.5274], ["Mg", 0.8961, 0.2499, 0.6937], ["O", 0.8555, 0.9129, 0.6632], ["O", 0.267, 0.812, 0.5538], ["Al", 0.0371, 0.7193, 0.7602], ["O", 0.6324, 0.7862, 0.6633], ["O", 0.8793, 0.0094, 0.7893], ["O", 0.2873, 0.0249, 0.9444], ["O", 0.9432, 0.7754, 0.946], ["O", 0.9726, 0.9269, 0.5807], ["O", 0.0365, 0.7924, 0.8118], ["Al", 0.5654, 0.6664, 0.696], ["O", 0.3207, 0.1712, 0.7031], ["O", 0.7951, 0.5448, 0.9453], ["Mg", 0.7035, 0.9614, 0.8774], ["O", 0.7117, 0.9238, 0.7331], ["O", 0.2033, 0.2228, 0.8205], ["Mg", 0.2312, 0.9315, 0.5082], ["O", 0.0795, 0.6751, 0.56], ["O", 0.4385, 0.0253, 0.5121], ["O", 0.6494, 0.6467, 0.4711], ["O", 0.699, 0.1346, 0.8838], ["Al", 0.5857, 0.7748, 0.9261], ["Al", 0.5117, 0.5648, 0.88], ["Al", 0.9142, 0.9269, 0.9265], ["O", 0.425, 0.8023, 0.6188], ["O", 0.7494, 0.2944, 0.665], ["Al", 0.3718, 0.4207, 0.5121], ["O", 0.8653, 0.3683, 0.4748], ["O", 0.7179, 0.1861, 0.7995], ["O", 0.1327, 0.1585, 0.4727], ["Al", 0.7712, 0.6559, 0.7615], ["O", 0.4093, 0.3472, 0.9859], ["O", 0.1706, 0.6412, 0.8577], ["O", 0.3675, 0.2918, 0.5434]]}, "structure_after_r2scan": {"lattice_angstrom": [[11.336, 0.0, 0.0], [0.0, 11.336, 0.0], [0.0, 0.0, 31.726]], "sites_fractional": [["Ga", 0.0384, 0.0251, 0.4448], ["Ga", 0.2347, 0.2484, 0.4417], ["Ga", 0.9704, 0.4586, 0.4442], ["Ga", 0.2513, 0.7442, 0.438], ["Ga", 0.46, 0.9677, 0.4557], ["Ga", 0.7566, 0.2546, 0.446], ["Ga", 0.5381, 0.5312, 0.4471], ["Ga", 0.766, 0.7467, 0.4573], ["As", 0.1135, 0.3702, 0.3978], ["As", 0.3747, 0.1181, 0.4054], ["As", 0.1242, 0.8747, 0.398], ["As", 0.3826, 0.6158, 0.4017], ["As", 0.6278, 0.3772, 0.4029], ["As", 0.8781, 0.1197, 0.4039], ["As", 0.628, 0.8768, 0.4125], ["As", 0.876, 0.6233, 0.4048], ["Ga", 0.9927, 0.2432, 0.3555], ["Ga", 0.254, 0.0018, 0.3565], ["Ga", 0.9958, 0.7464, 0.3569], ["Ga", 0.2486, 0.4973, 0.3573], ["Ga", 0.498, 0.2482, 0.3595], ["Ga", 0.7455, 0.9961, 0.3605], ["Ga", 0.5061, 0.7548, 0.3604], ["Ga", 0.7506, 0.5008, 0.3575], ["As", 0.125, 0.125, 0.3127], ["As", 0.375, 0.375, 0.3127], ["As", 0.125, 0.625, 0.3127], ["As", 0.375, 0.875, 0.3127], ["As", 0.625, 0.125, 0.3127], ["As", 0.875, 0.375, 0.3127], ["As", 0.625, 0.625, 0.3127], ["As", 0.875, 0.875, 0.3127], ["Ga", 0.0, 0.0, 0.268], ["Ga", 0.25, 0.25, 0.268], ["Ga", 0.0, 0.5, 0.268], ["Ga", 0.25, 0.75, 0.268], ["Ga", 0.5, 0.0, 0.268], ["Ga", 0.75, 0.25, 0.268], ["Ga", 0.5, 0.5, 0.268], ["Ga", 0.75, 0.75, 0.268], ["As", 0.125, 0.375, 0.2233], ["As", 0.375, 0.125, 0.2233], ["As", 0.125, 0.875, 0.2233], ["As", 0.375, 0.625, 0.2233], ["As", 0.625, 0.375, 0.2233], ["As", 0.875, 0.125, 0.2233], ["As", 0.625, 0.875, 0.2233], ["As", 0.875, 0.625, 0.2233], ["Ga", 0.0, 0.25, 0.1787], ["Ga", 0.25, 0.0, 0.1787], ["Ga", 0.0, 0.75, 0.1787], ["Ga", 0.25, 0.5, 0.1787], ["Ga", 0.5, 0.25, 0.1787], ["Ga", 0.75, 0.0, 0.1787], ["Ga", 0.5, 0.75, 0.1787], ["Ga", 0.75, 0.5, 0.1787], ["As", 0.125, 0.125, 0.134], ["As", 0.375, 0.375, 0.134], ["As", 0.125, 0.625, 0.134], ["As", 0.375, 0.875, 0.134], ["As", 0.625, 0.125, 0.134], ["As", 0.875, 0.375, 0.134], ["As", 0.625, 0.625, 0.134], ["As", 0.875, 0.875, 0.134], ["Ga", 0.9983, 0.9977, 0.0863], ["Ga", 0.2499, 0.2509, 0.088], ["Ga", 0.9948, 0.5044, 0.0886], ["Ga", 0.2476, 0.7486, 0.0882], ["Ga", 0.4997, 0.0009, 0.0921], ["Ga", 0.7526, 0.2543, 0.0877], ["Ga", 0.5014, 0.496, 0.0888], ["Ga", 0.7508, 0.7566, 0.0881], ["As", 0.1293, 0.3906, 0.0438], ["As", 0.3733, 0.1125, 0.047], ["As", 0.1288, 0.8727, 0.0394], ["As", 0.3676, 0.6125, 0.0452], ["As", 0.6328, 0.3855, 0.0413], ["As", 0.859, 0.1181, 0.0399], ["As", 0.624, 0.8884, 0.0453], ["As", 0.8757, 0.6349, 0.0413], ["Ga", 0.0253, 0.2274, 0.0148], ["Ga", 0.2949, 0.9586, 0.9991], ["Ga", 0.0319, 0.7247, 0.9942], ["Ga", 0.244, 0.5088, 0.9906], ["Ga", 0.5057, 0.2362, 0.0076], ["Ga", 0.7027, 0.0243, 0.9891], ["Ga", 0.4876, 0.7557, 0.0106], ["Ga", 0.7106, 0.5593, 0.9976], ["Al", 0.0135, 0.2608, 0.6059], ["O", 0.2548, 0.8495, 0.6986], ["Al", 0.014, 0.6568, 0.5072], ["O", 0.0172, 0.8267, 0.7274], ["Al", 0.1285, 0.3794, 0.6696], ["O", 0.8556, 0.5834, 0.6279], ["O", 0.055, 0.2425, 0.6658], ["Mg", 0.377, 0.1024, 0.6426], ["Mg", 0.4353, 0.9705, 0.8127], ["O", 0.4123, 0.6933, 0.7025], ["O", 0.3073, 0.3714, 0.4652], ["O", 0.2966, 0.4876, 0.9355], ["Al", 0.96, 0.9084, 0.8259], ["Al", 0.5556, 0.2045, 0.7898], ["O", 0.7451, 0.3425, 0.8553], ["O", 0.3014, 0.0209, 0.7733], ["O", 0.8086, 0.098, 0.7261], ["Al", 0.5722, 0.7522, 0.6096], ["Al", 0.7401, 0.5275, 0.5972], ["Al", 0.6041, 0.0258, 0.5967], ["Al", 0.881, 0.4101, 0.5259], ["O", 0.616, 0.9444, 0.8133], ["O", 0.9303, 0.0973, 0.5281], ["Al", 0.3148, 0.7611, 0.7452], ["Al", 0.6812, 0.4255, 0.8141], ["Al", 0.7709, 0.0947, 0.5231], ["O", 0.5957, 0.8792, 0.5802], ["O", 0.3402, 0.8558, 0.4661], ["Al", 0.8453, 0.6523, 0.9212], ["O", 0.1635, 0.6818, 0.4863], ["O", 0.3719, 0.0193, 0.8678], ["Al", 0.6189, 0.3706, 0.6559], ["Al", 0.3614, 0.9106, 0.9104], ["O", 0.6214, 0.6559, 0.7439], ["Al", 0.2737, 0.5831, 0.8203], ["O", 0.3867, 0.8367, 0.9738], ["Mg", 0.0217, 0.5725, 0.6121], ["O", 0.5904, 0.1345, 0.9706], ["Al", 0.6941, 0.8979, 0.6767], ["Mg", 0.8911, 0.9392, 0.7268], ["O", 0.5113, 0.2714, 0.6759], ["Al", 0.7773, 0.1932, 0.8482], ["O", 0.2847, 0.502, 0.5459], ["O", 0.2862, 0.7352, 0.8026], ["O", 0.7827, 0.4916, 0.7817], ["O", 0.6396, 0.5477, 0.849], ["O", 0.5415, 0.1019, 0.7465], ["O", 0.115, 0.9561, 0.8288], ["Mg", 0.3909, 0.3708, 0.8061], ["O", 0.0249, 0.9918, 0.9374], ["Al", 0.1737, 0.7983, 0.8394], ["O", 0.0422, 0.3939, 0.8586], ["Al", 0.1411, 0.087, 0.9375], ["Al", 0.7721, 0.2467, 0.6048], ["Mg", 0.7026, 0.417, 0.9076], ["O", 0.7645, 0.9451, 0.9447], ["Al", 0.1892, 0.5073, 0.7352], ["Al", 0.108, 0.8346, 0.6837], ["O", 0.7549, 0.7346, 0.8026], ["O", 0.6209, 0.6259, 0.5856], ["Al", 0.918, 0.1498, 0.7727], ["O", 0.5015, 0.483, 0.5014], ["Mg", 0.1377, 0.1099, 0.6964], ["O", 0.9, 0.7585, 0.4987], ["Mg", 0.8939, 0.7054, 0.6698], ["O", 0.6746, 0.3825, 0.6038], ["O", 0.8907, 0.6035, 0.8695], ["Al", 0.1673, 0.0655, 0.7923], ["O", 0.7809, 0.5135, 0.5432], ["O", 0.2544, 0.8113, 0.888], ["Mg", 0.2513, 0.6502, 0.9155], ["Al", 0.7104, 0.0163, 0.774], ["O", 0.0646, 0.7291, 0.645], ["O", 0.3963, 0.24, 0.9012], ["O", 0.3896, 0.5074, 0.8449], ["Al", 0.3757, 0.1195, 0.5422], ["O", 0.9326, 0.1793, 0.832], ["O", 0.8747, 0.9017, 0.8715], ["O", 0.4395, 0.8648, 0.7568], ["O", 0.4357, 0.9685, 0.6778], ["O", 0.7708, 0.9442, 0.5123], ["O", 0.4254, 0.1995, 0.8189], ["O", 0.2669, 0.4086, 0.6974], ["O", 0.0587, 0.0889, 0.7524], ["Al", 0.0906, 0.1175, 0.5269], ["Al", 0.9392, 0.9842, 0.6276], ["O", 0.0302, 0.5524, 0.7884], ["Mg", 0.4183, 0.8872, 0.5651], ["Mg", 0.2409, 0.3411, 0.581], ["Mg", 0.6009, 0.8081, 0.7729], ["O", 0.9953, 0.504, 0.5019], ["Al", 0.0709, 0.2469, 0.8529], ["O", 0.594, 0.5108, 0.672], ["Al", 0.4016, 0.0218, 0.7301], ["Mg", 0.9337, 0.4517, 0.7519], ["O", 0.7153, 0.7287, 0.8978], ["O", 0.2336, 0.0486, 0.5416], ["O", 0.1585, 0.1759, 0.8927], ["Al", 0.0246, 0.5385, 0.8442], ["Mg", 0.1068, 0.8056, 0.59], ["O", 0.6487, 0.0255, 0.6503], ["Al", 0.3571, 0.2907, 0.6817], ["O", 0.4487, 0.0621, 0.5898], ["O", 0.1798, 0.6633, 0.7365], ["Mg", 0.5307, 0.1184, 0.9103], ["O", 0.4632, 0.6759, 0.9023], ["O", 0.1361, 0.1686, 0.9834], ["O", 0.7024, 0.1305, 0.5747], ["O", 0.5309, 0.9032, 0.9107], ["O", 0.1468, 0.6344, 0.9694], ["Al", 0.3093, 0.1652, 0.8625], ["O", 0.5621, 0.3603, 0.7879], ["O", 0.6933, 0.1877, 0.491], ["O", 0.607, 0.6846, 0.9755], ["O", 0.057, 0.9407, 0.497], ["O", 0.5356, 0.4325, 0.9141], ["Al", 0.7526, 0.6593, 0.8488], ["O", 0.8887, 0.6457, 0.7294], ["O", 0.1098, 0.2299, 0.5651], ["O", 0.0958, 0.4159, 0.6169], ["O", 0.0734, 0.976, 0.6591], ["O", 0.9192, 0.2871, 0.7484], ["O", 0.2983, 0.2615, 0.6321], ["Al", 0.3892, 0.8225, 0.67], ["Al", 0.3993, 0.3685, 0.9324], ["Mg", 0.643, 0.1478, 0.695], ["O", 0.2695, 0.4745, 0.7803], ["O", 0.89, 0.3251, 0.5757], ["O", 0.9031, 0.1398, 0.6226], ["O", 0.0588, 0.4677, 0.7073], ["Al", 0.918, 0.9178, 0.5248], ["Al", 0.2264, 0.6429, 0.5379], ["Mg", 0.6274, 0.5742, 0.5266], ["Mg", 0.8892, 0.2253, 0.6921], ["O", 0.8479, 0.8883, 0.6623], ["O", 0.2628, 0.7913, 0.5545], ["Al", 0.0283, 0.6947, 0.7602], ["O", 0.6257, 0.7607, 0.663], ["O", 0.8697, 0.9859, 0.7888], ["O", 0.2787, 0.0111, 0.9441], ["O", 0.9331, 0.7578, 0.9457], ["O", 0.9687, 0.9059, 0.5799], ["O", 0.0273, 0.7701, 0.8116], ["Al", 0.5577, 0.64, 0.6956], ["O", 0.3132, 0.1473, 0.7024], ["O", 0.784, 0.5268, 0.9453], ["Mg", 0.6952, 0.9434, 0.8782], ["O", 0.703, 0.9011, 0.7323], ["O", 0.1924, 0.2009, 0.8191], ["Mg", 0.2242, 0.904, 0.5078], ["O", 0.0761, 0.654, 0.5599], ["O", 0.4523, 0.0128, 0.5115], ["O", 0.6451, 0.6435, 0.4716], ["O", 0.688, 0.1159, 0.8825], ["Al", 0.5756, 0.757, 0.9255], ["Al", 0.5015, 0.546, 0.8788], ["Al", 0.9064, 0.9094, 0.9263], ["O", 0.4193, 0.7802, 0.6186], ["O", 0.742, 0.2688, 0.6634], ["Al", 0.372, 0.405, 0.5122], ["O", 0.8651, 0.3555, 0.4729], ["O", 0.7076, 0.1635, 0.7983], ["O", 0.1244, 0.1509, 0.4713], ["Al", 0.7636, 0.6319, 0.7609], ["O", 0.4007, 0.3363, 0.9851], ["O", 0.1599, 0.6195, 0.8576], ["O", 0.3676, 0.2728, 0.5421]]}, "definitions": "The barrier for holes is the channel's valence edge less the insulator's, and that for electrons is the insulator's conduction edge less the channel's. By our own rule, the glass's valence edge passes over one filled level for every 20 anions, which in oxides usually puts it 0.2 to 0.7 eV under the highest, and with nitrogen can put it further. Its conduction edge passes over up to as many empty levels that are spread over fewer than ten atoms.", "run_times": ["r²SCAN and HSE06 on the channel's crystal in our DFT code (8 atoms): 46 s on 16 vCPUs (Intel Xeon).", "melt, quench and vibrations of the glass with PET-MAD, 6 runs (127 atoms): 1,155 to 2,069 s each on 4 vCPUs (AMD EPYC, Intel Xeon).", "r²SCAN relaxation of the glass in our DFT code, 6 runs (127 atoms): 81 to 301 s each on 16 vCPUs (AMD EPYC, Intel Xeon).", "levels of the glass in our DFT code, once with HSE06 and twice with dielectric-dependent PBE0, 6 runs (127 atoms): 262 to 543 s each on 16 vCPUs (Intel Xeon).", "melt and quench of the insulator on the channel with PET-MAD, 10 runs (255 atoms): 782 to 1,379 s each on 16 vCPUs (AMD EPYC, Intel Xeon).", "r²SCAN relaxation of the stack in our DFT code, 10 runs (255 atoms): 209 to 495 s each on 16 vCPUs (Intel Xeon)."]}